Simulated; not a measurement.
{"fragment": "I", "formula": "I", "covered_by": "(EtCp)*, 3 in the cell, or 1.9 a nm²", "abbreviations": {"EtCp": "ethylcyclopentadienyl, C7H9"}, "face": "Ir(111)", "about": "Part of a network of reactions for the thermal atomic layer deposition of Ir on itself. The slab was cut from the crystal at rev-vdW-DF2's lattice (a = 3.859 Å), and is 11.1 Å thick, with its lowest 67% of atoms held. In rev-vdW-DF2's tests of this slab with Cl, CO and an adatom, a finer k-mesh than the energies' moved an energy of adsorption by up to 0.02 eV (1.0%), a wider cell (where the site was the same) by 0.05 eV (2.3%), and more held layers by 0.06 eV (2.9%), where the percentages are of those energies' mean size.", "method": "Plane-wave PAW DFT in our DFT code. rev-vdW-DF2 made the structures and vibrations, from starts that learned potentials proposed, and r²SCAN+rVV10, optB88-vdW and RPBE are single points on those structures. optB88-vdW is close kin to rev-vdW-DF2, so their agreement shows little. RPBE has no dispersion, so it binds large fragments too weakly, to the slab and to each other. A star marks what is adsorbed. Energies are electronic, with no zero-point energy unless they say so. PET-MAD ran with D3 dispersion. The slab is Ir150, with its lowest 100 atoms held, in a cell of 1.61 nm² by 30 Å, with a dipole correction. Its k-mesh is 2×2 shifted for structures and 3×3 shifted for energies, which are extrapolated from a Gaussian smearing of 0.2 eV. Each energy had a search for lower electronic states. rev-vdW-DF2's also tested for a magnet, and the other methods have spin only where it found one. In a bond or a structure the slab's atoms are marked (s) and the layer's (l), and z is from the slab's highest atom under the layer alone. Atoms count as bonded within 1.22 times the sum of their covalent radii plus 0.1 Å, and hollows of different stacking aren't told apart. Wavenumbers are with the slab held still, so by the reduced mass the stretch of a bond to one of its atoms is too low, by up to about half where that atom is much the lighter. The layer is held still too, so the stretch of a heavy atom's bond to one of its light atoms can be several times too low. The layer's copies are spectators, and whatever the equation names is added to them. Every structure has that same count, which stay whole on the slab but are arranged anew, and its energy is taken against the layer alone, as its own search arranged it, which needn't be the lowest way. What is added can squeeze the spectators into the rest of a small cell, which can cost more than on a wide face at this coverage. Only a metal atom that is added, bare or in a complex, may bond to spectators, and not if one of its ligands is their like. Any other bond to one counts as another species, and so as another step. Whether such a layer would form, or last at a process's temperature, isn't tested here.", "the_layer_alone_in_rev-vdW-DF2": {"copies_by_their_bonds": {"C to 1 Ir (×5)": 3}}, "known_errors": ["Against 9 binding energies of H, O and small molecules on Ru, Rh and Ir, derived from measurements, the mean absolute error was 0.33 eV (29% of the mean size) in rev-vdW-DF2, 0.49 (43%) in r²SCAN+rVV10, 0.33 (29%) in optB88-vdW and 0.29 (25%) in RPBE. In rev-vdW-DF2, all of them were too strong. RPBE's error is mostly that of NH₃ and two alkanes, which it binds too weakly or not at all. In rev-vdW-DF2, 7 differences between them of over 0.2 eV (0.61 on average) were 25% off, and 100% had the right sign. So rev-vdW-DF2 missed our pass mark (0.2 eV and 25%, with differences under 50% off and 85% right in sign). Trends between faces are barely tested. No measured case had a halogen, a precursor or a large ligand, or was on Mo or a compound.", "That check is of clean faces. Among spectators only two values were checked, water's binding among O on Ru and CO's barrier to burning among O on Rh (with 0.44 of a layer, against the measured 0.5), and the mean absolute error was 0.18 eV (20% of the mean size) in rev-vdW-DF2, 0.33 (37%) in r²SCAN+rVV10, 0.18 (21%) in optB88-vdW and 0.27 (30%) in RPBE. These are too few for a pass.", "A lower arrangement may exist. A fragment that is no step's reactant has seldom had such a start.", "Of 161 random states and tops on covered faces, a search twice as long from another seed found one lower by over 0.1 eV for 29 (18%), by 1.12 eV at most, and only a higher one for 25. It found one for 1 of the 2 that had none.", "In 14 random cases with no spin in the narrower cells, VASP's r²SCAN+rVV10 gave the saddles' heights over their two ends within 0.008 eV of this program's on average (1.0% of their mean size), and 0.04 eV at worst."], "search": "The learned potential PET-MAD relaxed 73 starts, and then 32 changes to the lowest. Some were set aside, as it bonded to a spectator (3 starts). Another learned potential relaxed the lowest again. DFT relaxed 4 of the proposed structures.", "reaction": "I(g) → I*", "its_energy_eV": {"covered": {"rev-vdW-DF2": -2.88, "r²SCAN+rVV10": -3.08, "optB88-vdW": -2.81, "RPBE": -2.01, "range": "1.07 eV, 40% of their mean size (0.27 eV without RPBE)", "signs": "agree"}, "clean": {"rev-vdW-DF2": -3.13, "r²SCAN+rVV10": -3.35, "optB88-vdW": -3.02, "RPBE": -2.37}}, "rise_from_the_clean_face_eV": {"rev-vdW-DF2": 0.24, "r²SCAN+rVV10": 0.27, "optB88-vdW": 0.21, "RPBE": 0.36, "range": "0.15 eV, 56% of their mean size (0.06 eV without RPBE)", "signs": "agree"}, "in_rev-vdW-DF2": {"bonded": "I to 3 Ir", "bonded_on_the_clean_face": "I to 3 Ir", "bonds_to_the_slab_Å": {"I1–Ir(s)": [2.77, 2.79, 2.84]}, "bader_charge_e": -0.09, "work_function_eV": {"the_layer_alone": 3.85, "with_it": 3.93}, "wavenumbers_cm-1": "47 58 104", "to_the_nearest_spectators_Å": ["I1–H(l) 3.06", "I1–H(l) 3.06", "I1–H(l) 3.28"], "structure_Å": "I1 0.00 0.00 2.07; Ir(s) 1.46 -0.80 -0.23; Ir(s) 0.05 1.58 -0.22; Ir(s) -1.30 -0.83 -0.22; H(l) 1.46 2.67 2.43; H(l) 1.65 -2.56 2.42; H(l) -3.24 0.44 2.32"}, "notes": ["Some of the clean face's values are from a cell of another width."], "run_times": ["a search for a fragment's layers with the learned potential PET-MAD (262 atoms): 4,219 s on 16 vCPUs (AMD EPYC).", "anneals by molecular dynamics, and relaxations with a learned potential, and not DFT (198 atoms): 129 s on one shared H100.", "relaxations with a learned potential, and not DFT, 2 runs (198 to 199 atoms): 1 to 2 s each on one shared H100.", "rev-vdW-DF2 relaxation of a slab in our DFT code, 9 runs (198 to 199 atoms): 231 to 1,385 s each on 16 vCPUs (AMD EPYC, Intel Xeon).", "a run of our DFT code that needed more memory, 3 runs (198 to 199 atoms): 353 to 375 s each on 16 vCPUs (AMD EPYC).", "rev-vdW-DF2 single point on a slab in our DFT code, with a search for lower electronic states, 3 runs (198 to 199 atoms): 745 to 1,034 s each on 32 vCPUs (AMD EPYC).", "a search for a fragment's poses with the learned potential PET-MAD (151 atoms): 91 s on 16 vCPUs (Intel Xeon).", "a search for a fragment's poses among spectators with the learned potential PET-MAD (199 atoms): 628 s on 16 vCPUs (AMD EPYC).", "r²SCAN+rVV10 single point on a slab in our DFT code, with a search for lower electronic states, 2 runs (198 to 199 atoms): 887 to 1,107 s each on 16 vCPUs (AMD EPYC, Intel Xeon).", "optB88-vdW single point on a slab in our DFT code, with a search for lower electronic states, 2 runs (198 to 199 atoms): 340 to 887 s each on 16 vCPUs (AMD EPYC, Intel Xeon).", "RPBE single point on a slab in our DFT code, with a search for lower electronic states, 2 runs (198 to 199 atoms): 280 to 311 s each on 16 vCPUs (AMD EPYC, Intel Xeon).", "rev-vdW-DF2 single point on a slab in our DFT code, with a search for lower electronic states (198 atoms): 130 s on 16 vCPUs (AMD EPYC).", "rev-vdW-DF2 force constants of an adsorbate by finite differences in our DFT code (199 atoms): 338 s on 16 vCPUs (AMD EPYC)."]}